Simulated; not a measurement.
{"formula": "AcCuSbH", "space_group": "P3m1", "property": "spin–orbit splittings at the band edges", "method": {"name": "r²SCAN with spin–orbit coupling", "program": "dft", "known_error": "In our tests on 11 semiconductors with no atom heavier than tellurium, r²SCAN's split-off energies were typically 5% under the measured ones (in Carrier and Wei, arXiv:cond-mat/0403409), while its gaps are usually too narrow, and its spin splittings have had only one test against measurement (Sakano et al., arXiv:1205.3005)."}, "notes": ["The bands, and so the gap, were made self-consistent with spin–orbit coupling, with no atom moved.", "Coordinates of k are in the reciprocal axes of the conventional cell.", "The remaining notes are on the crystal's structure and ground state.", "With spin–orbit coupling a gap in r²SCAN is usually too narrow, so it needn't be nearer the real one than the gap without."], "caution": "Some of these results are doubtful; see the notes after them.", "values": {"r²SCAN_gap_without_the_coupling_eV": 0.52, "r²SCAN_gap_with_the_coupling_eV": 0.4, "valence_top_at": "A", "conduction_bottom_at": "near k = (0.01, 0, 0)", "valence_spin_splitting_meV": 0, "valence_spin_splitting_coefficient_α_eV_Å": "under 0.05", "conduction_spin_splitting_meV": 11, "conduction_spin_splitting_coefficient_α_eV_Å": 0.51}, "structure": {"cell": {"a": 4.474, "c": 4.742}, "sites": [["Ac", "1a", 0, 0, 0], ["Cu", "1b", "1/3", "2/3", 0.4158], ["Sb", "1c", "2/3", "1/3", 0.5229], ["H", "1b", "1/3", "2/3", 0.0643]], "relaxed_in": "r²SCAN", "starting_structure": "a calculated one from the Alexandria database"}, "ground_state": {"method": "r²SCAN", "program": "dft", "energy_above_hull_meV_per_atom": 0, "magnetic_order": "none"}, "notes_on_the_results": {"notes": ["Without the coupling, the valence edge at A has three levels within 566 meV. With it, the second pair of levels there lies 196 meV lower than the first, and the third 724 meV lower. The closest fit to one threefold level has a split-off energy of 335 meV. That doesn't count as a value, since levels so far apart may be unrelated, and fit by chance.", "Without the coupling, the conduction edge isn't a threefold level that lies clear of the other bands, so it gets no split-off energy.", "Spins at the valence edge: the band's two branches lie within 1 meV of each other. Near A they have no splitting that is linear in k, or one with a coefficient under 0.05 eV Å. The fit gives about 0.043, which is too small to be resolved here.", "Spins at the conduction edge: the band's two branches lie 11 meV apart. The edge lies 0.011 Å⁻¹ from Γ, where time reversal makes them meet, and 2.5 meV lower than the band there. Near Γ they part by 2αk, with a linear coefficient α of 0.51 eV Å across [0 0 1] and next to nothing along it. The spins circle round the point at right angles to k, in Rashba's pattern. Their component along any one axis makes up at most 50% of their squared length, with each direction of k weighted by its splitting squared. Rashba's pattern makes up 100% of the spins' squared length, with the same weights.", "The remaining notes are on the crystal's structure and ground state.", "Without spin–orbit coupling, a narrow gap in r²SCAN of a compound of Sb, Te, Hg or Tl can be too wide as well as too narrow."]}, "run_times": {"this_property": ["r²SCAN+SOC single point with band energies (4 atoms, 180 k-points, with a search for the band edges over many further k-points): 32 s on 16 vCPUs (Intel Xeon)."]}}